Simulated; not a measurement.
{"formula": "Rb2PbNiF6", "space_group": "Fm-3m", "property": "relaxed structure and formation energy", "method": {"name": "r²SCAN+U (U = 2.4 eV on Ni)", "program": "dft", "known_error": "On oxides and halides with a U in our tests, it missed measured formation enthalpies by 0.03 eV per atom and volumes by 1% on average. Its competing phases and elements may have used any of our builds. Put on one zero, their energies agreed within 0.13 meV per atom in nine of ten, but about one magnetic run in fifty ended in another state."}, "notes": ["A learned potential took the relaxation's first steps, and DFT finished it. No distortion of lower symmetry was looked for, except any that an order of spins or orbitals brings, so the crystal may be unstable against one.", "The values with spin–orbit coupling rest on a further run, with no atom moved and the spins started along c. All the others leave it out. In our tests on four compounds of Pb, formation energies lay 0.12 eV per atom below measured enthalpies on average without the coupling, and 0.03 below with it.", "The hull is built from a list of measured and predicted phases of these elements, in the same method. Most of those were relaxed by a learned potential and then loosely by DFT, which in a few left the potential's cell as it was.", "The energies of the metals with a U, and of O₂, F₂ and Cl₂, each have a shift that is fitted to measured formation enthalpies.", "In our tests on fluorides of Cr and Co, the method favoured the metal's higher valence by about 0.2 eV per metal atom, which bears on the energy above the hull.", "The formation energy is relative to bcc Rb, fcc Pb, Ni's fitted energy and F₂'s fitted energy.", "Our list of phases has no other structure of this formula, so none was compared.", "Its gap is called direct or indirect in the zone of the magnetic cell, which is twice as large as the crystal's primitive cell and folds its bands.", "In our tests on five chlorides and bromides, the gap in r²SCAN with a U was up to 1.5 eV too narrow. We have tested no fluoride, whose gap may be several eV too narrow.", "With spin–orbit coupling a gap in r²SCAN+U is usually too narrow, so it needn't be nearer the real one than the gap without.", "r²SCAN+U can choose the wrong magnetic order, or give one to a crystal that really has none."], "values": {"formation_energy_eV_per_atom": -2.665, "energy_above_hull_meV_per_atom": 25, "band_gap_eV": 4.47, "gap_is_direct": false, "least_direct_gap_eV": 4.61, "density_g_per_cm3": 5.33, "volume_Å3_per_atom": 17.17, "magnetic_order": "antiferromagnetic", "kind_of_order_is_decided_in_this_method": true, "net_moment_μB_per_formula_unit": 0.0, "formation_energy_with_spin_orbit_eV_per_atom": -2.628, "band_gap_with_spin_orbit_eV": 4.11, "dimensions_of_bonding": 3, "is_polar": false, "nearest_neighbours_Å": {"Ni–F": 2.01, "Pb–F": 2.4, "Rb–F": 3.13}, "neighbours": {"Rb": "12 F at 3.13 Å [RbF₁₂ cuboctahedron]", "Pb": "6 F at 2.40 Å [PbF₆ octahedron]", "Ni": "6 F at 2.01 Å [NiF₆ octahedron]", "F": "1 Ni at 2.01 Å, 1 Pb at 2.40 Å (Ni–F–Pb 180°) and 4 Rb at 3.13 Å"}, "shortest_distances_of_other_pairs_Å": {"Rb–Pb": 3.82, "Rb–Ni": 3.82}, "lowest_mixture_of_other_formulas": [{"formula": "Rb2NiF4", "space_group": "I4/mmm", "share_of_atoms": 0.7, "formation_energy_eV_per_atom": -2.741, "structure_is_from": "the Materials Project"}, {"formula": "PbF2", "space_group": "Fm-3m", "share_of_atoms": 0.3, "formation_energy_eV_per_atom": -2.571, "structure_is_from": "the Materials Project"}], "energy_above_that_mixture_meV_per_atom": 25}, "structure": {"cell": {"a": 8.823}, "sites": [["Rb", "8c", 0.25, 0.25, 0.25], ["Pb", "4a", 0, 0, 0], ["Ni", "4b", 0.5, 0.5, 0.5], ["F", "24e", 0.2721, 0, 0]], "relaxed_in": "r²SCAN+U (U = 2.4 eV on Ni)", "before_relaxation": {"source": "a calculated one from the Alexandria database", "space_group": "Fm-3m", "cell": {"a": 8.939}, "sites": [["Rb", "8c", 0.25, 0.25, 0.25], ["Pb", "4a", 0, 0, 0], ["Ni", "4b", 0.5, 0.5, 0.5], ["F", "24e", 0.2717, 0, 0]]}}, "notes_on_the_results": {"notes": ["Through its 6 F, Pb shares corners with 6 Ni. Through its 6 F, Ni shares corners with 6 Pb. That count leaves out Rb.", "Occupations of the d shells' natural orbitals, out of 1 for each spin, with U = 2.4 eV on Ni: Ni, majority 1.00 × 3, 0.99 × 2 and minority 1.00 × 3, 0.11 × 2."]}, "run_times": {"relaxation_and_ground_state": ["The learned potential PET-OMat, first guess at the structure, which DFT may not use (10 atoms): 10 s on 4 vCPUs (AMD EPYC).", "r²SCAN+U single point, 6 runs: from 4 s (10 atoms, 4×4×4 k-mesh, light settings) to 16 s (20 atoms, 32 k-points, spin-polarised, light settings) on 4 vCPUs, summing to 67 s.", "r²SCAN+U single point (20 atoms, 108 k-points, spin-polarised): 7 s on 16 vCPUs (AMD EPYC).", "r²SCAN+U relaxation (10 atoms, 4×4×4 k-mesh, spin-polarised, 5 steps): 17 s on 4 vCPUs (Intel Xeon).", "r²SCAN+U single point with band energies, 3 runs (20 atoms, 108 k-points, spin-polarised): from 15 s (bands at 35 k-points) to 21 s (bands at 41 k-points) on 16 vCPUs (Intel Xeon), summing to 53 s.", "r²SCAN+U single point with band energies (20 atoms, 25 k-points, bands at 9 k-points, spin-polarised): 12 s on 4 vCPUs (AMD EPYC).", "r²SCAN+U+SOC single point with band energies, 2 runs (20 atoms, 25 k-points): 32 s (bands at 9 k-points) and 45 s (with a search for the band edges over many further k-points) on 16 vCPUs (Intel Xeon).", "Together these used 44 vCPU-minutes."]}}